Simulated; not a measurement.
{"formula": "KNa2BO3", "space_group": "Pmmn", "property": "point defect", "of": {"defect": "F on O's site", "site": ["O", "2b", 0.25, 0.75, 0.9558]}, "method": {"name": "r²SCAN supercell at one k-point, searched from several starting structures in PBEsol, corrected for its size, and set against HSE06's band edges", "program": "VASP 6.6.1, with our DFT code for the band edges and the permittivity, and pydefect 0.10.1 for the correction", "known_error": "Twenty donors' levels were 0.15 eV from measured ones on average, but the seven deeper than 0.1 eV were 0.4 off and the worst 1.4; formation energies were 0.5 eV off for Schottky and Frenkel pairs, nearly all in halides, and a like calculation of neutral oxygen vacancies was 0.8 eV off."}, "notes": ["Charges from +1 to −1 were calculated, in a supercell of 56 atoms whose images lie 9.9 Å apart. There, at one mean-value k-point, away from Γ, VASP relaxed eleven defect structures with PBEsol, and then, with r²SCAN, the best at each charge that the defect held. A relaxation stops, often at its first step in the second functional, once it is predicted to gain under 4 meV more in the first or 8 meV in the second, and that gain is counted. One that runs out of steps may have up to 50 meV left. The size correction (after Kumagai and Oba) uses a static permittivity of 6.1 to 6.6 by axis. Of two sites it is on the one that is lowest at a charge of +1, by 0.02 eV in PBEsol. Its other charges were started only there, and on another site its levels may differ.", "The remaining notes are on the crystal's structure and ground state.", "The gap in r²SCAN is typically 20 to 30% too narrow, by our tests."], "caution": "Some of these results are doubtful; see the notes after them.", "structure": {"origin_choice": 2, "cell": {"a": 5.581, "b": 5.983, "c": 5.55}, "sites": [["K", "2a", 0.25, 0.25, 0.0779], ["Na", "4e", 0.25, 0.5208, 0.6255], ["B", "2b", 0.25, 0.75, 0.2041], ["O", "2b", 0.25, 0.75, 0.9558], ["O", "4f", 0.5371, 0.25, 0.6648]], "relaxed_in": "r²SCAN", "starting_structure": "a measured one from the Crystallography Open Database"}, "values": {"host_band_gap_eV": 4.68, "stable_charges": [1, 0, -1], "transition_levels": [{"charges": "+1/0", "above_valence_band_eV": 3.95, "below_conduction_band_eV": 0.73}, {"charges": "0/-1", "above_valence_band_eV": 4.45, "below_conduction_band_eV": 0.23}], "formation_energy_with_fermi_level_at_valence_band_top_eV": {"+1": -1.57, "0": 2.38, "-1": 6.84}, "formation_energy_with_fermi_level_in_mid_gap_eV": 0.77, "growth_for_these_energies": {"favours_the_defect": "most", "chemical_potentials_from_elements_at_0_K_eV": {"F": -5.72, "O": -4.8}, "in_equilibrium_with": ["solid KF from the Materials Project", "solid NaF from the Materials Project", "solid Na₇B₁₈F (structure by analogy)", "solid KBO₂ from the Materials Project"]}, "unpaired_electrons": {"+1": 0, "0": 1, "-1": 0}, "capture_of_a_carrier": {"charge_before": 0, "captures": "hole", "zero_phonon_line_eV": 3.95, "relaxation_energy_eV": 2.92, "mean_phonon_energy_meV": 73, "huang_rhys_factor": 39.7, "classical_barrier_to_nonradiative_capture_eV": 0.09, "emission_peak_if_radiative_eV": null, "emission_width_at_300_K_eV": null}}, "ground_state": {"method": "r²SCAN", "program": "our DFT code", "energy_above_hull_meV_per_atom": 0, "magnetic_order": "none"}, "notes_on_the_results": {"notes": ["Aligned by the mean electrostatic potential, HSE06's valence-band top lies 0.83 eV below r²SCAN's, and its conduction-band bottom 0.20 eV above r²SCAN's, whose gap is 3.65 eV with the supercell's settings. Unless it is said below, a deep level stays put while those edges move, so its depth changes by that edge's shift.", "At a charge of +1, it has 1 B at 1.49 Å, where O had 1 B at 1.38 Å. At a charge of 0, with one unpaired electron and 43% of the atoms' spin on one B, it has 2 Na at 2.13 to 2.21 Å, 1 B at 2.21 Å and 3 K at 2.72 to 2.76 Å, where O had 1 B at 1.38 Å, 2 Na at 2.29 Å and 2 K at 2.80 Å, and lies 0.4 Å off the site. At a charge of −1, it has 2 Na at 2.06 to 2.14 Å, 3 K at 2.59 to 2.70 Å and 1 B at 2.61 Å, where O had 1 B at 1.38 Å, 1 Na at 2.29 Å and 2 K at 2.80 Å, and lies 0.7 Å off the site.", "At a charge of 0 the defect can capture a hole from the valence-band top, which frees 3.95 eV. The atoms then move, by 4.2 amu^½ Å in mass-weighted distance, and give 2.92 eV to phonons, so the emission peaks at 1.03 eV. Of that relaxation, 0.49 eV is the correction for the cell's size, mostly for the ions' polarisation beyond it. The motion and its forces are only those within the cell. By the forces that set off that motion, the phonons' mean energy is 73 meV, and so the Huang–Rhys factor is 40. That makes the band 1.09 eV wide at half its height in the cold, and 1.16 eV at 300 K. The two states' parabolas cross 0.09 eV up, which is the classical barrier to capture without light. Any error in HSE06's gap passes into these energies. Stiff modes rule the phonons' mean energy, so the Huang–Rhys factor is a lower bound. By these energies so much of what the capture frees goes to phonons that it would hardly give light, so its peak and width are only for information. The hole is taken from its band's edge, though by this method it first traps itself in this crystal, by 0.76 eV, which would lower the zero-phonon line by as much. In our tests in GaN, this method's emission peaks were 0.15 to 0.9 eV too low.", "F₂ and O₂ are taken as no richer than at 1000 K and 1 bar, and all else is at 0 K. With the Fermi level less than 1.57 eV above the valence-band top its energy is below zero, so it would form until it had pushed the Fermi level back.", "Only the nearest neighbours are listed, so longer bonds may be left out. HSE06 often makes so wide a gap too narrow, by a few tenths of an eV or, in the widest, by over 2 eV, so levels may lie further from one edge or both than is given, and one just inside the true gap may be missed. The edges' error also passes into the formation energies of charged states, and of those with a shallow or localised carrier."]}, "run_times": {"this_property": ["Our DFT code, r²SCAN single point (14 atoms, 54 k-points): 7 s on 4 vCPUs (AMD EPYC).", "Our DFT code, HSE06 single point (14 atoms, 36 k-points): 19 s on 16 vCPUs (AMD EPYC).", "Our DFT code, r²SCAN single point with band energies (14 atoms, 108 k-points, bands at 4 k-points): 9 s on 4 vCPUs (AMD EPYC).", "Our DFT code, r²SCAN DFPT Γ-point phonons, permittivity and Born charges with their ground state (14 atoms, 54 k-points, further k-points of its own for the field's response): 24 s on 16 vCPUs (AMD EPYC).", "pydefect, finite-size charge corrections, 12 runs: 2 to 3 s each on 4 vCPUs (AMD EPYC), summing to 25 s.", "Its runs, timed or not, include those on the perfect crystal, and any on an element, but not those behind its hull of competing phases."]}}